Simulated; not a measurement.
{"formula": "Ir2InGa2", "space_group": "I4/mmm", "property": "Mössbauer parameters", "of": {"nucleus": "193Ir"}, "method": {"name": "r²SCAN", "program": "dft", "known_error": "These runs use's own PAW data, which differ from the ground state's."}, "notes": ["Spin–orbit coupling is left out, which can move the gradients at and beside Ir and In. In our tests it moved some heavy elements' by next to nothing, and Bi's in Bi₂Se₃ by over half."], "structure": {"cell": {"a": 3.66, "c": 12.393}, "sites": [["Ir", "4e", 0, 0, 0.3919], ["In", "2a", 0, 0, 0], ["Ga", "4d", 0, 0.5, 0.25]], "relaxed_in": "r²SCAN", "starting_structure": "a calculated one from the Alexandria database"}, "values": {"sites": {"Ir": {"isomer_shift_mm_per_s": -0.13, "quadrupole_splitting_mm_per_s": -5.55, "Vzz_1e21_V_per_m2": -36.0, "asymmetry": 0, "Vzz_axis": "along c (towards a neighbouring Ir)"}}}, "ground_state": {"method": "r²SCAN", "program": "dft", "energy_above_hull_meV_per_atom": 94, "magnetic_order": "none"}, "notes_on_the_results": {"notes": ["The parameters are for atoms at rest. Velocities are for the γ ray of 73 keV. The splitting has the sign of eQVzz, for the ground level's tabulated quadrupole moment Q of +751 mb (Stone, IAEA, INDC(NDS)-0833, 2021).", "By Löwdin's projections in the DFT code, Ir's d orbitals hold 8.18 electrons, and dxy + dx²−y² − (dxz + dyz)/2 − dz² is +0.18, with z along the axis of Vzz. These counts move charge from anions to cations, so they compare only between sites with like neighbours, and to about 0.03 electron. A positive imbalance makes Vzz more positive, but uneven p orbitals, which aren't counted, often outweigh it.", "The isomer shift is against Ir metal, from the density at the nucleus by a straight line that is fitted to the measured shifts of 7 sites. So few sites make the known error itself unsure, and five of them are complex ions, which we calculated in salts of our own choice."]}, "run_times": {"this_property": ["r²SCAN single point with electric field gradients (5 atoms, 6,561 k-points): 31 s on 4 vCPUs (Intel Xeon).", "r²SCAN single point with electric field gradients on a coarser k-mesh as a check (5 atoms, 2,304 k-points): 30 s on 4 vCPUs (Intel Xeon).", "r²SCAN single point (5 atoms, 1,125 k-points): 16 s on 4 vCPUs (Intel Xeon).", "Together these used 5.1 vCPU-minutes."]}}